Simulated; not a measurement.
{"formula": "Sr3LaFe2Ta2O12", "space_group": "P1", "property": "altermagnetism and spin splitting", "method": {"name": "r²SCAN+U (U = 2.5 eV on Fe)", "program": "dft", "known_error": "Its classing of a given order agreed with a second analysis for all 137 antiferromagnets in our tests, so it is as sure as the calculated order and structure."}, "notes": ["These values belong to the calculated collinear order, which may well not be the real one, and another order would have others.", "In the calculated order, spins are parallel out to 5.62 Å, and opposed in half of the Fe1–Fe1 pairs at 5.64 Å and in half of the Fe2–Fe2 pairs at 5.64 Å. An element's sites are numbered as they come in the structure. The real crystal's pattern can be another.", "The values leave out spin–orbit coupling.", "The remaining notes are on the crystal's structure and ground state.", "In our tests on oxides, the gap in r²SCAN with a U missed measured ones by 0.5 eV on average, and was about as often too wide as too narrow.", "r²SCAN+U can choose the wrong magnetic order, or give one to a crystal that really has none."], "caution": "The crystal's structure or ground state is in some doubt; see the notes after the results.", "values": {"is_altermagnet": false, "largest_spin_moment_within_a_sphere_μB": 4.02}, "structure": {"cell": {"a": 5.643, "b": 5.644, "c": 8.007, "alpha": 90.42, "beta": 89.85, "gamma": 89.47}, "sites": [["Sr", "1a", 0, 0, 0], ["Sr", "1a", 0.0137, 0.9534, 0.4967], ["Sr", "1a", 0.5029, 0.4524, 0.4963], ["La", "1a", 0.5087, 0.5134, 0.0052], ["Fe", "1a", 0.0069, 0.4782, 0.7491], ["Fe", "1a", 0.5054, 0.9779, 0.2493], ["Ta", "1a", 0.0068, 0.4749, 0.2521], ["Ta", "1a", 0.5039, 0.9794, 0.7462], ["O", "1a", 0.076, 0.4711, 0.9992], ["O", "1a", 0.2079, 0.1919, 0.2724], ["O", "1a", 0.2331, 0.2005, 0.72], ["O", "1a", 0.2822, 0.704, 0.7173], ["O", "1a", 0.2841, 0.6767, 0.2755], ["O", "1a", 0.445, 0.9566, 0.9885], ["O", "1a", 0.5705, 0.9868, 0.5091], ["O", "1a", 0.7229, 0.2527, 0.7885], ["O", "1a", 0.7236, 0.2787, 0.207], ["O", "1a", 0.7716, 0.7463, 0.783], ["O", "1a", 0.7949, 0.7516, 0.2151], ["O", "1a", 0.9488, 0.4806, 0.496]], "relaxed_in": "r²SCAN+U (U = 2.5 eV on Fe)", "starting_structure": "a calculated one from the Materials Project"}, "ground_state": {"method": "r²SCAN+U", "program": "dft", "energy_above_hull_meV_per_atom": 5, "magnetic_order": "antiferromagnetic"}, "notes_on_the_results": {"notes": ["It isn't an altermagnet, since a translation takes one spin's atoms to the other's, which makes the two spins' bands the same at every k-point. None of the orders that were searched is one.", "The remaining notes are on the crystal's structure and ground state.", "The lowest calculated mixture of competing phases rests on the fitted energy of Fe, with which that metal's compounds are usually off by 0.1 eV for each of its atoms, and seldom by over 0.3. Alloys and other metal-rich compounds of Fe are left out in r²SCAN+U, and one of them might lower the mixture."]}}